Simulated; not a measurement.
{"step": "Ru(dmbd)(CO)3* → Ru(CH3C(CH)C(CH2)CH3)(CO)3* + H*", "covered_by": "H*, 20 in the cell, or 11.8 a nm²", "abbreviations": {"dmbd": "2,3-dimethylbutadiene, C6H10"}, "face": "Ru(10-15)", "about": "Part of a network of reactions for the thermal atomic layer deposition of Ru on itself. The slab was cut from the crystal at rev-vdW-DF2's lattice (a = 2.711, c = 4.276 Å), and is 7.2 Å thick, with its lowest 50% of atoms held. It has narrow (0001) terraces, between steps of both close-packed sorts. In rev-vdW-DF2's tests of this slab with Cl, CO and an adatom, a finer k-mesh than the energies' moved an energy of adsorption by up to 0.01 eV (0.6%), a wider cell (where the site was the same) by 0.01 eV (0.6%), and more held layers by 0.13 eV (7.0%), where the percentages are of those energies' mean size.", "method": "Plane-wave PAW DFT in our DFT code. rev-vdW-DF2 made the structures and vibrations, from starts that learned potentials proposed, and r²SCAN+rVV10, optB88-vdW and RPBE are single points on those structures. optB88-vdW is close kin to rev-vdW-DF2, so their agreement shows little. RPBE has no dispersion, so it binds large fragments too weakly, to the slab and to each other. A star marks what is adsorbed. Energies are electronic, with no zero-point energy unless they say so. PET-MAD ran with D3 dispersion. The slab is Ru100, with its lowest 50 atoms held, in a cell of 1.69 nm² by 25 Å, with a dipole correction. Its k-mesh is 2×2 shifted for structures and 2×2 shifted for energies, which are extrapolated from a Gaussian smearing of 0.2 eV. Each energy had a search for lower electronic states. rev-vdW-DF2's also tested for a magnet, and the other methods have spin only where it found one. In a bond or a structure the slab's atoms are marked (s) and the layer's (l), and z is from the slab's highest atom under the layer alone. Atoms count as bonded within 1.22 times the sum of their covalent radii plus 0.1 Å, and hollows of different stacking aren't told apart. Wavenumbers are with the slab held still, so by the reduced mass the stretch of a bond to one of its atoms is too low, by up to about half where that atom is much the lighter. The layer is held still too, so the stretch of a heavy atom's bond to one of its light atoms can be several times too low. The layer's copies are spectators, and whatever the equation names is added to them. Every structure has that same count, which stay whole on the slab but are arranged anew, and its energy is taken against the layer alone, as its own search arranged it, which needn't be the lowest way. What is added can squeeze the spectators into the rest of a small cell, which can cost more than on a wide face at this coverage. Only a metal atom that is added, bare or in a complex, may bond to spectators, and not if one of its ligands is their like. Any other bond to one counts as another species, and so as another step. Whether such a layer would form, or last at a process's temperature, isn't tested here. Each reactant and product is at its lowest found, in a cell of its own with the whole layer. But Ru(dmbd)(CO)3* was sought by landing the free molecule, so a lower form may lie behind a barrier. A path may pass through such a form, and the values still count from the given one.", "the_layer_alone_in_rev-vdW-DF2": {"copies_by_their_bonds": {"H to 3 Ru": 10, "H to 2 Ru": 10}}, "search": "The learned potential PET-MAD began 18 scans and 40 guesses with the bonds half made, tried tops in 128 further arrangements of the spectators, and refined the lowest. A further search put DFT's top on the clean face among the spectators. DFT tried only the lowest few paths, and a lower one may exist. Moves between sites, of the spectators too, are taken to be faster than the step.", "known_errors": ["Against 15 barriers of small molecules on Ru, Rh, Ir and NiAl, derived from measurements (three are those of functionals that match molecular beams, one of them RPBE), the mean absolute error was 0.41 eV (46% of the mean size) in rev-vdW-DF2, 0.50 (55%) in r²SCAN+rVV10, 0.35 (39%) in optB88-vdW and 0.16 (18%) in RPBE. On average rev-vdW-DF2 put the 7 from the gas 0.56 eV (77%) too low, the 5 splittings on the surface 0.29 eV (31%) too low and the 3 recombinations 0.28 eV (22%) too high. In rev-vdW-DF2, 29 differences between them of over 0.2 eV (0.87 on average) were 58% off, and 86% had the right sign. So rev-vdW-DF2 missed our pass mark (0.2 eV and 25%, with differences under 50% off and 85% right in sign). RPBE met it. Trends between faces are barely tested. No measured case had a halogen, a precursor or a large ligand, or was on Mo or a silicide.", "In all 26 whole reactions that were checked against tabulated enthalpies (of metal halides, carbonyls and RuO₄), all four methods put the way from the gaseous precursor to the film too far uphill, by a mean 1.6 to 1.9 eV a molecule (47% to 57% of the mean size). Their spread doesn't show this error, and how it's shared among the steps is unknown.", "That check is of clean faces. Among spectators only two values were checked, water's binding among O on Ru and CO's barrier to burning among O on Rh (with 0.44 of a layer, against the measured 0.5), and the mean absolute error was 0.18 eV (20% of the mean size) in rev-vdW-DF2, 0.33 (37%) in r²SCAN+rVV10, 0.18 (21%) in optB88-vdW and 0.27 (30%) in RPBE. These are too few for a pass.", "A lower arrangement may exist. A fragment that is no step's reactant has seldom had such a start.", "Of 161 random states and tops on covered faces, a search twice as long from another seed found one lower by over 0.1 eV for 29 (18%), by 1.12 eV at most, and only a higher one for 25. It found one for 1 of the 2 that had none.", "In 14 random cases with no spin in the narrower cells, VASP's r²SCAN+rVV10 gave the saddles' heights over their two ends within 0.008 eV of this program's on average (1.0% of their mean size), and 0.04 eV at worst."], "outcome": "The top is a saddle that was converged on DFT's forces, with a negative curvature along its mode. DFT relaxations from its two sides gave the structures before and after it. Those could stop at 0.05 eV/Å, so either may be a shelf and no true minimum.", "top_above_the_reactants_eV": {"covered": {"rev-vdW-DF2": 0.84, "r²SCAN+rVV10": 0.88, "optB88-vdW": 0.96, "RPBE": 0.96, "range": "0.12 eV, 13% of their mean size (0.12 eV without RPBE)"}, "clean": {"rev-vdW-DF2": 0.59, "r²SCAN+rVV10": 0.62, "optB88-vdW": 0.63, "RPBE": 0.6}}, "top_above_the_free_molecule_eV": {"covered": {"rev-vdW-DF2": -1.97, "r²SCAN+rVV10": -2.59, "optB88-vdW": -1.5, "RPBE": 1.48, "range": "4.07 eV, 216% of their mean size (1.09 eV without RPBE)", "signs": "differ, but only by RPBE's"}, "clean": {"rev-vdW-DF2": -4.25, "r²SCAN+rVV10": -4.98, "optB88-vdW": -4.04, "RPBE": -1.29}}, "rise_of_the_top_from_the_clean_face_eV": {"rev-vdW-DF2": 2.28, "r²SCAN+rVV10": 2.39, "optB88-vdW": 2.54, "RPBE": 2.77, "range": "0.49 eV, 20% of their mean size (0.26 eV without RPBE)", "signs": "agree"}, "entrance": "PET-MAD pressed the molecule through the layer onto the slab and lifted it off in several ways, and DFT relaxed only the highest point of the lowest one or two, with the height of its centre held and springs that keep its bonds from stretching far, which can raise it. A point whose layer then moved by over 0.8 Å is passed over, so the easiest way in may be lower. It lay 3.4 Å from the slab, and at -0.41 eV against the free molecule in rev-vdW-DF2. So no clear barrier over the gas was seen, but the potential may hide one further in.", "rates": {"about": "By transition-state theory, at kT/h over the highest in free energy of the top and the two sides, with no tunnelling, diffusion or count of equivalent paths. Where two fragments meet, a constant is per site, and is to be multiplied by both coverages. The adsorbate's atoms vibrate harmonically on a rigid slab, with imaginary modes and those under 50 cm⁻¹ raised to that, which understates the entropy of what is loosely bound. They leave out the layer's own vibrations and the entropy of its arrangements. The products apart have no energy here, so no rise to them is counted.", "°C": [200, 300, 400], "forward": {"rev-vdW-DF2_zero_point_change_to_the_top_eV": -0.16, "rev-vdW-DF2_prefactor_over_the_top_at_300_°C_per_s": "8.4e+11", "log10_rate_constant_per_s": {"rev-vdW-DF2": [4.7, 6.0, 6.9], "r²SCAN+rVV10": [4.3, 5.6, 6.6], "optB88-vdW": [3.4, 4.9, 6.0], "RPBE": [3.4, 4.9, 6.0], "range": [1.3, 1.1, 0.9], "range_without_RPBE": [1.3, 1.1, 0.9]}}, "from_the_gas": {"about": "Of an ideal gas that is trapped at every collision, and then either leaves or takes this step, on 15 sites a nm². It assumes a free way to where the path begins, which may be a ready hole in the layer, so the real chance may be orders of magnitude lower.", "collisions_per_site_and_s_at_10_Pa": [4900.0, 4500.0, 4100.0], "log10_chance_per_collision_if_the_way_in_is_free": {"rev-vdW-DF2": [0.0, 0.0, 0.0], "r²SCAN+rVV10": [0.0, 0.0, 0.0], "optB88-vdW": [0.0, 0.0, 0.0], "RPBE": [-22.6, -20.1, -18.3], "range": [22.6, 20.1, 18.3], "range_without_RPBE": [0.0, 0.0, 0.0]}}}, "in_rev-vdW-DF2": {"apart": {"Ru(dmbd)(CO)3*": "Ru to 5 Ru; C to 2 Ru (×2); C to 1 Ru (×2); O to 1 Ru (×2)", "H*": "H to 2 Ru"}, "along_the_path": {"before": {"eV_against_the_top_on_the_structures_mesh": -0.7, "parting_C11–H12_Å": 1.09, "bonded": "Ru to 3 Ru; C to 2 Ru (×3); O to 1 Ru; O to 2 Ru"}, "top": {"eV_against_the_top_on_the_structures_mesh": 0.0, "parting_C11–H12_Å": 1.59, "bonded": "Ru to 5 Ru; C to 1 Ru; H to 2 Ru; C to 2 Ru (×3); O to 1 Ru; O to 2 Ru"}, "after": {"eV_against_the_top_on_the_structures_mesh": -0.38, "parting_C11–H12_Å": 2.56, "bonded": "Ru to 5 Ru; C to 1 Ru; H to 3 Ru; C to 2 Ru (×3); O to 1 Ru; O to 2 Ru"}}, "at_the_top": {"bonds_to_the_slab_Å": {"Ru1–Ru(s)": [2.7, 2.86, 2.87, 2.97, 3.04], "C11–Ru(s)": [2.17], "H12–Ru(s)": [1.78, 1.93], "C18–Ru(s)": [2.0, 2.44], "O19–Ru(s)": [2.26], "C20–Ru(s)": [2.03, 2.45], "C22–Ru(s)": [2.02, 2.03], "O23–Ru(s)": [2.25, 2.25]}, "own_bonds_Å": {"Ru1–C2": 2.18, "Ru1–C5": 2.27, "C2–C5": 1.43, "C5–C6": 1.5, "Ru1–C10": 2.29, "C5–C10": 1.43, "Ru1–C11": 2.12, "C10–C11": 1.47, "C10–C14": 1.5, "Ru1–C18": 2.12, "C18–O19": 1.23, "Ru1–C20": 2.13, "C20–O21": 1.19, "Ru1–C22": 2.12, "C22–O23": 1.3}, "bader_charge_e": -1.3, "bader_charges_e": {"Ru1": 0.64, "C2": -0.11, "C5": -0.05, "C6": 0.03, "C10": -0.04, "C11": -0.32, "C14": 0.03, "C18": 0.51, "O19": -1.09, "C20": 0.66, "O21": -1.09, "C22": 0.28, "O23": -1.06}, "work_function_eV": {"the_layer_alone": 5.53, "with_it": 4.78}, "wavenumbers_cm-1": "768i 74 84 99 109 132 139 157 177 184 210 215 232 235 262 299 317 321 334 346 354 373 383 395 410 447 460 464 476 490 515 539 553 592 660 745 819 835 904 972 977 984 987 1017 1079 1144 1183 1230 1320 1341 1354 1364 1394 1412 1424 1443 1448 1461 1501 1747 2908 2923 2944 3007 3015 3029 3058 3063 3110", "to_the_nearest_spectators_Å": ["H12–H(l) 1.98", "H15–H(l) 2.07", "O19–H(l) 2.43"], "structure_Å": "Ru1 0.00 0.00 1.10; C2 0.63 -1.15 2.84; H3 0.45 -2.20 2.63; H4 1.63 -0.93 3.23; C5 -0.44 -0.32 3.30; C6 -0.28 0.65 4.44; H7 -0.70 1.64 4.23; H8 -0.80 0.25 5.33; H9 0.78 0.77 4.69; C10 -1.68 -0.43 2.60; C11 -1.63 -1.32 1.43; H12 -3.11 -1.06 0.90; H13 -1.35 -2.36 1.63; C14 -2.89 0.26 3.12; H15 -3.71 0.30 2.39; H16 -3.25 -0.33 3.98; H17 -2.69 1.28 3.48; C18 -1.45 1.41 0.45; O19 -2.36 1.97 1.06; C20 1.50 1.39 1.72; O21 2.11 1.55 2.72; C22 1.21 -1.53 0.25; O23 1.63 -2.72 0.59; Ru(s) 0.41 -1.03 -1.54; Ru(s) -0.91 1.34 -1.47; Ru(s) -2.21 -0.97 -0.63; Ru(s) 2.40 0.06 -0.13; Ru(s) 1.14 2.39 0.00; Ru(s) -4.80 -0.78 0.02; Ru(s) -3.54 1.52 -0.81; Ru(s) 1.65 -3.44 -1.54; Ru(s) 3.72 -2.31 -0.13; H(l) -4.69 -2.25 1.04; H(l) -5.39 0.46 1.18; H(l) -1.77 4.13 0.10"}}, "notes": ["The two faces' tops are bound in unlike ways, so their difference includes a change of path.", "In RPBE the reactant lies above the free molecule at this structure, so barriers and rates from that state mean little there."], "doubts": ["Some of these results are doubtful; see the notes after them."], "notes_on_the_results": {"doubts": ["In rev-vdW-DF2 2 of 6 starts of Ru(dmbd)(CO)3* didn't stay as they were. The lowest of those became Ru(dmbd)(CO)2* + CO*, 0.41 eV above the given state, which may be short-lived.", "On PET-MAD 6 of 56 starts of Ru(dmbd)(CO)3* broke up, so it may split where it reaches the slab, as most of those starts put it in a ready hole in the layer. Its state is only the lowest that stayed whole.", "On PET-MAD 18 of 112 starts of Ru(dmbd)(CO)3* on the clean face broke up, so it may split as it lands. Its state is only the lowest that stayed whole."]}, "run_times": ["a search for a fragment's layers with the learned potential PET-MAD (140 atoms): 1,670 s on 16 vCPUs (AMD EPYC).", "anneals by molecular dynamics, and relaxations with a learned potential, and not DFT (120 atoms): 63 s on one shared H100.", "relaxations with a learned potential, and not DFT (120 atoms): 1 s on one shared H100.", "rev-vdW-DF2 relaxation of a slab in our DFT code, 4 runs (120 atoms): 158 to 213 s each on 16 vCPUs (AMD EPYC).", "rev-vdW-DF2 single point on a slab in our DFT code, with a search for lower electronic states, 4 runs (120 to 143 atoms): 68 to 1,028 s each on 16 vCPUs (AMD EPYC, Intel Xeon).", "a search for a fragment's poses with the learned potential PET-MAD (123 atoms): 3,363 s on 16 vCPUs (Intel Xeon).", "a search for a step's saddles with the learned potential PET-MAD, 3 runs (123 to 143 atoms): 508 to 3,486 s each on 16 vCPUs (Intel Xeon).", "a search for a fragment's poses among spectators with the learned potential PET-MAD (143 atoms): 2,084 s on 16 vCPUs (Intel Xeon).", "rev-vdW-DF2 search for a saddle and its ends in our DFT code, with the learned potential PET-MAD choosing the steps (143 atoms): 2,457 s on 16 vCPUs (Intel Xeon).", "r²SCAN+rVV10 single point on a slab in our DFT code, with a search for lower electronic states, 2 runs (120 to 143 atoms): 395 to 932 s each on 16 vCPUs (AMD EPYC, Intel Xeon).", "optB88-vdW single point on a slab in our DFT code, with a search for lower electronic states, 2 runs (120 to 143 atoms): 85 to 240 s each on 16 vCPUs (AMD EPYC, Intel Xeon).", "RPBE single point on a slab in our DFT code, with a search for lower electronic states, 2 runs (120 to 143 atoms): 63 to 139 s each on 16 vCPUs (AMD EPYC, Intel Xeon).", "rev-vdW-DF2 force constants of an adsorbate by finite differences in our DFT code, 4 runs (143 atoms): 2,138 to 3,025 s each on 16 vCPUs (Intel Xeon)."]}